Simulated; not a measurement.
{"formula": "LiSrGdSe3", "space_group": "C2/m", "property": "effective masses", "method": {"name": "r²SCAN+rVV10 without spin–orbit coupling or phonons, as the bare bands' conductivity masses, averaged over each edge's carriers at 300 K", "program": "The DFT code and BoltzTraP2 26.3.1", "known_error": "We have no test on magnets, whose masses depend strongly on the functional."}, "notes": ["A carrier's mass is the harmonic mean over directions.", "The distance to the next band is the least at one k-point, among the states within 0.1 eV of the edge.", "Spin–orbit coupling on its heavy atoms can change the masses markedly.", "The moments are held in their order, which a real crystal may have lost at 300 K. Another order, even of nearly the same energy, can halve or double a heavy mass.", "Coordinates of k are in the reciprocal axes of the conventional cell.", "The remaining notes are on the crystal's structure and ground state.", "The gap in r²SCAN+rVV10 is typically 20 to 30% too narrow, by our tests.", "r²SCAN+rVV10 can choose the wrong magnetic order, or give one to a crystal that really has none."], "structure": {"cell": {"a": 17.749, "b": 4.133, "c": 8.638, "beta": 104.27}, "sites": [["Li", "4i", 0.0022, 0, 0.7005], ["Sr", "4i", 0.3667, 0, 0.9344], ["Gd", "4i", 0.3339, 0, 0.4105], ["Se", "2a", 0, 0, 0], ["Se", "2d", 0, 0.5, 0.5], ["Se", "4i", 0.1666, 0, 0.3559], ["Se", "4i", 0.1762, 0, 0.8209]], "relaxed_in": "r²SCAN+rVV10", "starting_structure": "a calculated one from the Open Quantum Materials Database"}, "values": {"electron_mass_mₑ": 0.42, "electron_masses_by_direction_mₑ": {"along b": 0.28, "along c": 0.4, "normal to the bc plane": 1.1}, "electron_density_of_states_mass_mₑ": 0.47, "effective_density_of_conduction_states_at_300_K_per_cm3": 8.2e+18, "conduction_bottom_at": "zone-boundary point k = (1, 0, 0)", "distance_to_the_next_conduction_band_of_its_spin_eV": 0.71, "hole_mass_mₑ": 0.96, "hole_masses_by_direction_mₑ": {"at 11° from [101]": 0.42, "at 25° from c": 2.1, "along b": 4.2}, "hole_density_of_states_mass_mₑ": 2.0, "effective_density_of_valence_states_at_300_K_per_cm3": 6.9e+19, "valence_top_at": "Γ", "distance_to_the_next_valence_band_of_its_spin_eV": 0.13}, "ground_state": {"method": "r²SCAN+rVV10", "program": "dft", "energy_above_hull_meV_per_atom": 10, "magnetic_order": "antiferromagnetic"}, "run_times": {"this_property": ["r²SCAN+rVV10 single point with band energies, 7 runs (12 atoms, 135 k-points, spin-polarised): from 26 s (bands at 1 k-point) to 1.9 min (bands at 320 k-points) on 16 vCPUs (Intel Xeon), summing to 7.9 min.", "BoltzTraP2, band interpolation and Boltzmann transport (12 atoms, 10 bands, 832 irreducible k-points): 27 s on 4 vCPUs (AMD EPYC).", "Together these used 2.1 vCPU-hours."]}}